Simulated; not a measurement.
{"formula": "BaZrS3", "space_group": "Pnma", "property": "Seebeck coefficient against doping and temperature", "of": {"carriers": "holes"}, "method": {"name": "Boltzmann equation at a constant relaxation time, on r²SCAN's bands with spin–orbit coupling and without rVV10", "program": "The DFT code and BoltzTraP2 26.3.1", "known_error": "In our only tests with gaps over 1 eV in r²SCAN, on three oxides and TiCoSb, whose gaps reach 2.2 eV, it fell short of all 14 measured coefficients, typically by a third. Our checks add no k-points between the lines that a note describes, so a value can occasionally be off by several times what they show, above all where many bands cross near an edge, as in a supercell."}, "notes": ["Each mass is that of one parabolic band with as many holes and the same conductivity or Seebeck coefficient.", "The values without an axis are for grains of all orientations side by side.", "While one sign of carrier conducts, the coefficient depends on how the relaxation time changes with energy, and not on its length. The second set of values has scattering in proportion to the density of states, which in doped crystals missed measurements by more, nearly always falling short, and sometimes had the wrong sign.", "Doping only moves the Fermi level in the static crystal's bands, which is crude at 10²¹ per cm³. Phonon drag and polarons are left out, and whether the crystal can be so doped or so heated isn't calculated.", "The remaining notes are on the crystal's structure and ground state.", "The gap in r²SCAN+rVV10 is typically 20 to 30% too narrow, by our tests."], "caution": "Some of these results are doubtful; see the notes after them.", "structure": {"cell": {"a": 7.098, "b": 9.993, "c": 7.011}, "sites": [["Ba", "4c", 0.0467, 0.25, 0.4902], ["Zr", "4a", 0, 0, 0], ["S", "4c", 0.4951, 0.25, 0.5633], ["S", "8d", 0.2105, 0.533, 0.7105]], "relaxed_in": "r²SCAN+rVV10", "starting_structure": "a calculated one from the Materials Project"}, "values": {"net_doping_per_cm3": [1e+18, 1e+19, 1e+20, 1e+21], "seebeck_coefficient_microvolt_per_K": {"300 K": [640, 446, 272, 120], "600 K": [764, 566, 370, 184], "900 K": [750, 615, 418, 225]}, "seebeck_coefficient_with_scattering_by_density_of_states_microvolt_per_K": {"300 K": [437, 243, 82, 52], "600 K": [614, 417, 228, 97], "900 K": [480, 507, 316, 150]}, "seebeck_coefficient_by_axis_microvolt_per_K": {"a": {"300 K": [615, 421, 254, 115], "600 K": [761, 563, 368, 188], "900 K": [757, 620, 424, 233]}, "b": {"300 K": [652, 456, 278, 122], "600 K": [762, 564, 367, 178], "900 K": [736, 608, 411, 216]}, "c": {"300 K": [655, 461, 284, 122], "600 K": [771, 573, 376, 188], "900 K": [759, 619, 421, 227]}}, "conductivity_over_relaxation_time_1e18_per_ohm_m_s": {"300 K": [0.019, 0.19, 1.7, 14], "600 K": [0.014, 0.14, 1.4, 12], "900 K": [0.012, 0.11, 1.1, 11]}, "conductivity_over_relaxation_time_by_axis_1e18_per_ohm_m_s": {"a": {"300 K": [0.02, 0.2, 1.7, 13], "600 K": [0.013, 0.13, 1.3, 11], "900 K": [0.011, 0.11, 1.1, 9.9]}, "b": {"300 K": [0.022, 0.22, 2.0, 18], "600 K": [0.016, 0.16, 1.6, 15], "900 K": [0.014, 0.13, 1.3, 12]}, "c": {"300 K": [0.016, 0.16, 1.5, 13], "600 K": [0.012, 0.12, 1.2, 11], "900 K": [0.011, 0.1, 1.0, 9.7]}}, "undoped_seebeck_coefficient_microvolt_per_K": {"600 K": -814, "900 K": -601}, "undoped_seebeck_coefficient_with_scattering_by_density_of_states_microvolt_per_K": {"600 K": -1038, "900 K": -742}, "undoped_seebeck_coefficient_by_axis_microvolt_per_K": {"a": {"600 K": -782, "900 K": -600}, "b": {"600 K": -862, "900 K": -616}, "c": {"600 K": -765, "900 K": -581}}, "undoped_conductivity_over_relaxation_time_1e18_per_ohm_m_s": {"600 K": 3.7e-05, "900 K": 0.0058}, "undoped_conductivity_over_relaxation_time_by_axis_1e18_per_ohm_m_s": {"a": {"600 K": 3.2e-05, "900 K": 0.0053}, "b": {"600 K": 5e-05, "900 K": 0.0074}, "c": {"600 K": 2.9e-05, "900 K": 0.0048}}, "undoped_carriers_of_each_sign_per_cm3": {"600 K": 470000000000000.0, "900 K": 8e+16}, "fermi_level_below_the_valence_band_top_eV": {"300 K": [-0.1, -0.04, 0.02, 0.11], "600 K": [-0.3, -0.18, -0.06, 0.08], "900 K": [-0.52, -0.35, -0.17, 0.03]}, "conductivity_mass_in_electron_masses": {"300 K": [1.5, 1.5, 1.6, 1.9], "600 K": [2.0, 2.1, 2.1, 2.3], "900 K": [2.5, 2.5, 2.5, 2.7]}, "seebeck_mass_in_electron_masses": {"300 K": [3.1, 3.2, 3.8, 4.5], "600 K": [4.1, 4.1, 4.1, 4.2], "900 K": [4.0, 4.0, 4.0, 4.0]}, "highest_power_factor_over_relaxation_time_1e10_W_per_m_K2_s": {"300 K": 21, "600 K": 42, "900 K": 53}, "doping_at_that_power_factor_per_cm3": {"300 K": 7e+20, "600 K": 1e+21, "900 K": 1e+21}, "seebeck_coefficient_at_that_power_factor_microvolt_per_K": {"300 K": 141, "600 K": 184, "900 K": 225}, "gap_of_these_bands_eV": 1.3}, "ground_state": {"method": "r²SCAN+rVV10", "program": "dft", "energy_above_hull_meV_per_atom": 0, "magnetic_order": "none"}, "notes_on_the_results": {"notes": ["The undoped crystal's own electrons and holes change the coefficient by 10 μV/K or more up to 10¹⁸ per cm³ at 900 K, and the second set's often at heavier doping and lower temperature too. Those values hang on the gap, and on giving electrons and holes the same relaxation time. r²SCAN usually makes a gap too narrow. HSE06 gives these bands a gap of 1.75 eV.", "The bands have a gap of 1.30 eV, against a gap of 1.34 eV without spin–orbit coupling.", "Within 0.3 eV of their top, the valence bands have maxima at Γ (one valley), at Γ (one valley, 0.03 eV lower), at the zone-boundary point k = (0.5, 0, 0.5) (one valley, shared by 2 bands, 0.06 eV lower), at a point near k = (0, 0, 0.07) (one valley, 0.14 eV lower) and further off at other points. Here k is in the reciprocal axes of the conventional cell. Valleys with a barrier of under 15 meV between them count as one. Where two bands cross, the interpolation can make the crossing look like a valley.", "The sums count the calculated bands' states within 1.2 eV of the band edges, with BoltzTraP2's limit on the Fermi function's argument (fd._FD_XMAX) set to 60. For the second set, our script finds the mean squared velocity at each energy in bins of 0.005 meV, on up to eight randomly shifted k-meshes.", "BoltzTraP2 interpolated the bands from 609 k-points that symmetry leaves distinct, and misses further points near the edges by about 2 meV. The crystal's lattice planes lie up to 10.0 Å apart, so each k-point near a band edge was put on a line of 12 across the zone, at right angles to those planes. As a check, the sums were repeated with lines of half as many, and with a Fourier series that is smoother from one line to the next, each time with other random shifts. That changes the given tables of Seebeck coefficients and conductivities by 3% or less, with a coefficient's size taken as at least 86 μV/K and at most 500.", "The undoped values hang on the gap, and the coefficient above all on the assumption that electrons and holes have the same relaxation time. At 600 and 900 K they hold only for a perfect crystal, since a real one's defects can outnumber so few carriers. At 300 K so few carriers cross the gap that they aren't given.", "The highest power factor is sought among the dopings of 10¹⁷ to 10²¹ per cm³ that give the coefficient the carriers' own sign, and leave the Fermi level within 0.5 eV of the gap. At 600 and 900 K it is still rising at one of those limits."]}, "run_times": {"this_property": ["r²SCAN single point, 2 runs (20 atoms): 14 s (24 k-points) and 29 s (90 k-points) on 4 vCPUs (Intel Xeon 6975P-C).", "r²SCAN single point with band energies, 3 runs (20 atoms, 24 k-points): from 25 s (bands at 10 k-points) to 36 s (bands at 57 k-points) on 4 vCPUs, summing to 96 s.", "r²SCAN+SOC single point with band energies, 5 runs (20 atoms, 24 k-points): from 35 s (bands at 24 k-points) to 4.2 min (bands at 183 k-points) on 16 vCPUs, summing to 10 min.", "BoltzTraP2, band interpolation and Boltzmann transport, 3 runs (20 atoms, 20 bands): from 13 s (548 irreducible k-points) to 15 s (609 irreducible k-points) on 4 vCPUs (AMD EPYC), summing to 42 s.", "BoltzTraP2, band interpolation and search for valleys (20 atoms, 20 bands, 248 irreducible k-points): 4 s on 4 vCPUs (AMD EPYC).", "Together these used 2.9 vCPU-hours."]}}